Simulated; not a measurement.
{"title": "Selective deposition: a molecule's loss from a full layer of HCOOH [formic acid] on bare Cu(111), by heat", "notation": "A star marks what is bound to the surface. Where an atom or a bond is called the face's, it may be the layer's.", "scope": "Only a few sorts of loss were searched, and “the by-product” is whatever leaves the layer. The molecule's going back as it came isn't among them. What a scission leaves on the metal wasn't followed further. No other isomer of what leaves was searched.", "series": [{"series": "Selective deposition: a molecule's loss from a layer of HCOOH [formic acid] on each surface, by heat", "what_changes": "the surface"}, {"series": "Selective deposition: a molecule's loss from a layer of each inhibitor on bare Cu(111), by heat", "what_changes": "the inhibitor"}], "method": {"slab": "The slab was cut from the bulk crystal, with 4 atomic layers. The lowest 2 are held at the bulk's places. Its pattern was then repeated in a wider cell. It carries a layer of CHO₂ from HCOOH, held by O–Cu bonds (HCOOH → CHO₂* + ½ H₂), with 10 in the cell, or 6.7 per nm². Learned potentials proposed that packing, and it's full by our own criterion. For each sort of loss up to three molecules were tried, from the half that the potential finds better held (or the nearest pairs, for a disulfide), and the easiest is given. A weaker one may go sooner, and the last ones later. For this record DFT relaxed all but the 54 held atoms of the slab's 148 (Cu₁₀₈C₁₀H₁₀O₂₀), in a periodic cell of 13.08 by 13.08 Å at 120° (1.48 nm²) that is 25 Å high.", "dft": "Plane-wave PAW DFT, with a cutoff of 540 eV (around which the plane waves fade out), a 2×2 mesh of k-points shifted from Γ by 0.5 and 0.5 of a step, Gaussian smearing of 0.2 eV and a dipole correction. Each gas is one molecule in a box, at the same cutoff. Structures were converged on r²SCAN+rVV10's own forces, to 0.03 eV/Å unless a doubt says otherwise, by our optimiser, in which a learned potential only chooses the next point. Each energy is then a single point with a search for lower electronic states, magnetic ones included. The values in optB88-vdW, rev-vdW-DF2 and RPBE are such single points on r²SCAN+rVV10's structures, and not those methods' own minima or saddles. RPBE has no dispersion term, so can put a state that dispersion binds, as it does a large adsorbed molecule, far too high.", "search_for_reactions": "The sorts of reaction were chosen by rule, from the molecule's groups and the face's sites. Each was searched with the potential PET-MAD (PET-MAD-S 1.6, learned from r²SCAN without spin), with D3(BJ) added, from many conformers at a few sites of each kind, by climbing from half-made bonds and by driving them. DFT followed the likeliest paths of the likeliest sorts, going by their tops and by how firmly their products are held. A product is its own path's, and a lower one may lie at another site. A saddle has a negative curvature in DFT, and was followed down on both sides. No barrier was searched for between the layer and a path's own start. A lower path, or another reaction altogether, may exist.", "warnings": "The optimiser's points go through the program's interface for dynamics, which can warn of a trajectory's energy whenever the search jumps to an unrelated structure. A real change of electronic state at a given structure shows against its single point, and is then listed as a doubt.", "states": "All of these are r²SCAN+rVV10's, unless a key names another method. An atom's number is its place in the cell, and a bonded neighbour is any atom within about 1.3 times the sum of the covalent radii, which at a saddle can be a mere contact. Energies count from the surface before the step, with any arriving gas far away. An imaginary wavenumber is from DFT's curvature along a direction that the optimiser's model gave, so its size is a lower limit. Where a molecule has no bound empty level, its LUMO is a state of its box. The dipole is the whole cell's, and is positive where its positive end is on top. Lists of vibrations hold the other atoms still, and so can give a smaller imaginary one. Positions are those of the molecule and the atoms that hold it, with the vacuum along +z."}, "known_errors": ["This method's transition states missed our check against measurements: r²SCAN+rVV10 put 18 of 19, mostly of small molecules on silicon and metals, lower against the gas than experiments do, and was off by 0.38 eV on average (76% of their mean size, or 3.7 decades in a rate at 250 °C), and rev-vdW-DF2 by 0.30 eV (59%). A second check judged r²SCAN+rVV10's mean errors by pass marks that we fixed beforehand. Its measurements are mostly of small molecules, and its desorptions mostly of weakly bound ones, near 200 K. The 55 free-energy barriers to desorption from metals were 22% off, mostly too high, which passes, but is no better than guessing one value for all (rev-vdW-DF2 was 30% off, mostly too low, and misses). Without Au and Ag r²SCAN+rVV10's error is 32%, which would miss. The 31 on bare oxides and graphite were 18% off, which passes (rev-vdW-DF2 was 29% off, and misses). The 20 prefactors of desorption were 1.5 decades off, mostly too high, which only just passes, but is no better than guessing one value for all. The 16 free-energy barriers to a first reaction on metals were 26% off, mostly too low, which misses (rev-vdW-DF2 was 26% off, mostly too low, and misses). The 14 free-energy barriers to a layer's decomposition on metals were 51% off, mostly too high, which misses, and is no better than guessing one value for all (rev-vdW-DF2 was 50% off, and misses). The worst was four times too high, in a perfect layer that left its fragments no free site, and 3 more layers gave no value. The 10 chances that a precursor reacts at a collision were 4.2 decades off, too high in 8, which misses, and is no better than guessing one value for all (rev-vdW-DF2 was 4.0 decades off, too high in 8, and misses). About half of those references are our estimates from the dose that saturates a face, whereas the calculation is for its best site. The 12 chances that H₂ or CH₄ reacts at a collision with a metal were 1.6 decades off, too high in 12, which passes (rev-vdW-DF2 was 1.0 decades off, too high in 10, and passes). The 43 full layers' densities were 27% off, which misses. On metals the outcome was right for 42 of 43 molecules that react on heating, and 18 of 27 that leave whole, which misses. Another 5 of its slowest cases hadn't ended. No rate was checked for a precursor of Mo, Ru or Hf, on a native oxide, or for any precursor on a layer.", "Outside the rates, energies are electronic ones, extrapolated to no smearing, with no zero-point, thermal or entropy terms and no spin–orbit coupling. They hold for this slab and coverage, and the slab's size wasn't varied for this case.", "The layer is one small, perfect patch, and its neighbours' rearranging adds noise to every energy. A molecule beside a gap, a step or an earlier loss may go much sooner. One that has made further bonds to the face or to its neighbours, which this layer leaves out, may go much later.", "These are calculated steps on ideal slabs, and no forecast of whether or where a film grows, even where the methods agree. A rule that we built on such steps called 22 of 50 published cases of selective deposition rightly (44%), where always saying “no selectivity” gets 25."], "reactions": [{"sort": "C–H scission", "equation": "CHO₂* → H* + CO₂", "reacting_bonds": {"where_the_path's_search_began": "with the H brought to a Cu atom bonded to nine Cu and one O, for the second molecule that was tried", "bonds_to_break": ["C134–H136"], "pairs_that_the_search_drew_together": ["H136–Cu91"], "bonds_free_to_break_or_stay": ["O133–Cu91", "O135–Cu92"]}, "outcome": "One saddle was found on the path.", "doubts": ["Some of these results are doubtful; see the notes after them."], "values": [{"quantity": "energy of the highest saddle, from the surface before it", "eV": {"r²SCAN+rVV10": 0.96, "optB88-vdW": 0.91, "rev-vdW-DF2": 0.86, "RPBE": 0.66}, "agreement": "The slab's 3 methods with dispersion agree on the sign, and span 0.10 eV, or 10% of r²SCAN+rVV10's value. RPBE, without dispersion, has the same sign as r²SCAN+rVV10."}, {"quantity": "reaction energy with all the products on the surface, from the surface before it", "eV": {"r²SCAN+rVV10": 0.17, "optB88-vdW": 0.03, "rev-vdW-DF2": 0.01, "RPBE": -0.51}, "agreement": "The slab's 3 methods with dispersion agree on the sign, and span 0.16 eV, or 94% of r²SCAN+rVV10's value. RPBE, without dispersion, has the opposite sign to r²SCAN+rVV10."}, {"quantity": "reaction energy with the by-product in the gas, from the surface before it", "eV": {"r²SCAN+rVV10": 0.66, "optB88-vdW": 0.49, "rev-vdW-DF2": 0.36, "RPBE": -0.75}, "agreement": "The slab's 3 methods with dispersion agree on the sign, and span 0.30 eV, or 45% of r²SCAN+rVV10's value. RPBE, without dispersion, has the opposite sign to r²SCAN+rVV10."}, {"quantity": "desorption energy of the by-product, which includes the surface's relaxation afterwards, with no barrier searched for", "eV": {"r²SCAN+rVV10": 0.49, "optB88-vdW": 0.46, "rev-vdW-DF2": 0.36, "RPBE": -0.23}, "agreement": "The slab's 3 methods with dispersion agree on the sign, and span 0.13 eV, or 27% of r²SCAN+rVV10's value. RPBE, without dispersion, has the opposite sign to r²SCAN+rVV10."}], "states": [{"state": "the path's start", "is": "a minimum", "energy_eV": 0.5, "lengths_Å": {"C134–H136": 1.11, "H136–Cu91": 2.83, "O133–Cu91": 4.48, "O135–Cu92": 1.99}, "other_bonds_since_the_reactants": "Cu87–O135 formed, and Cu107–O129 parted"}, {"state": "the saddle", "is": "a saddle", "energy_eV": 0.96, "lengths_Å": {"C134–H136": 1.53, "H136–Cu91": 1.74, "O133–Cu91": 3.63, "O135–Cu92": 2.09}, "imaginary_wavenumber_per_cm": 638, "bonded_neighbours_Å": {"Cu91": "H136 1.74, 9 Cu at 2.43 to 2.56", "Cu92": "O135 2.09, 9 Cu at 2.47 to 2.55", "O133": "C134 1.18", "C134": "O133 1.18, O135 1.22", "O135": "C134 1.22, Cu92 2.09", "H136": "Cu91 1.74, Cu87 1.85"}, "bader_charges_e": {"Cu91": 0.13, "Cu92": 0.21, "O133": -1.17, "C134": 2.05, "O135": -1.2, "H136": -0.22}, "work_function_eV": 4.2, "dipole_e_Å": 0.6, "other_bonds_since_the_reactants": "Cu87–H136 formed"}, {"state": "the path's end", "is": "a minimum", "energy_eV": 0.17, "lengths_Å": {"C134–H136": 3.9, "H136–Cu91": 1.68, "O133–Cu91": 5.2, "O135–Cu92": 2.74}, "bonded_neighbours_Å": {"Cu91": "H136 1.68, 9 Cu at 2.44 to 2.55", "Cu92": "9 Cu at 2.46 to 2.51", "O133": "C134 1.16", "C134": "O133 1.16, O135 1.16", "O135": "C134 1.16", "H136": "Cu91 1.68, Cu87 1.71, Cu86 1.75"}, "bader_charges_e": {"Cu91": 0.16, "Cu92": 0.08, "O133": -1.19, "C134": 2.37, "O135": -1.21, "H136": -0.28}, "work_function_eV": 4.07, "dipole_e_Å": 0.71, "other_bonds_since_the_reactants": "Cu86–H136 and Cu87–H136 formed, and Cu98–O137 parted"}, {"state": "the surface after the step", "is": "a minimum", "lengths_Å": {"H136–Cu91": 1.68}, "bonded_neighbours_Å": {"Cu91": "H136 1.68, 9 Cu at 2.44 to 2.55", "Cu92": "9 Cu at 2.44 to 2.50", "H136": "Cu91 1.68, Cu87 1.70, Cu86 1.76"}, "bader_charges_e": {"Cu91": 0.17, "Cu92": 0.04, "H136": -0.29}, "work_function_eV": 4.0, "dipole_e_Å": 0.76, "other_bonds_since_the_reactants": "Cu86–H136 and Cu87–H136 formed, and Cu98–O137 parted"}, {"state": "the leaving gas", "is": "a molecule of CO₂", "bonded_neighbours_Å": {"O133": "C134 1.16", "C134": "O133 1.16, O135 1.16", "O135": "C134 1.16"}, "bader_charges_e": {"O133": -1.17, "C134": 2.34, "O135": -1.17}, "homo_lumo_gap_eV": {"r²SCAN+rVV10": 9.0}}], "vibrations_at_its_top": {"method": "r²SCAN+rVV10, harmonic, with imaginary wavenumbers written as negative", "moving_atoms": "CHO2", "zero_point_energy_less_the_reactants_eV": -0.18, "wavenumbers_per_cm": [2011, 1337, 1092, 939, 808, 501, 227, 198, 159, 92, 76, -638]}, "positions_Å": {"the saddle": "Cu87 2.88 2.45 12.09; Cu91 2.90 0.02 12.07; Cu92 5.10 1.28 12.16; O133 2.96 1.02 15.56; C134 3.63 1.24 14.60; O135 4.74 1.55 14.20; H136 2.73 1.14 13.38", "the surface after the step": "Cu86 0.76 1.21 12.21; Cu87 2.93 2.44 12.14; Cu91 2.92 0.01 12.08; Cu92 5.09 1.26 12.06; H136 2.29 1.19 13.10"}, "notes_on_the_results": {"doubts": ["The path's start lies 0.50 eV above the surface before the step. No path up to it was converged, so a higher saddle may lie there.", "By the path's start, Cu107–O129 parted too. The energies include that.", "By the path's end, Cu98–O137 parted too. The energies include that."]}}], "other_sorts_that_were_searched": [{"sort": "C–O scission", "equation": "CHO₂* → CHO* + O*", "outcome": "The potential ranked it behind those above, so DFT didn't follow it."}], "rates": {"about": "Rates are by transition-state theory, from each named method's energies on r²SCAN+rVV10's structures, with a value for each temperature. The spread is the range of the methods' logarithms. rev-vdW-DF2 and optB88-vdW are close kin, so their agreement shows little. Gases are ideal, with their translation, rigid rotation, symmetry number and spin. Calculated vibrations are r²SCAN+rVV10's harmonic ones, of the whole molecule and of the surface's light atoms that it engages. A small imaginary one counts as real, and any under 50 cm⁻¹ is raised to that. Every site is taken to cover 0.2 nm², to match the calculated one, to ignore its neighbours and to trap each molecule that strikes it while it's empty. Desorption follows from that by detailed balance. “At once” marks a constant over kT/h, about 10¹³ s⁻¹, where this theory fails and no spread is given. A reaction's rate is how fast an unreacted site is converted for good, if that were its only reaction. A layer's group that leaves as a molecule counts as lost only once it's in the gas. Tunnelling, other conformers and a weakly bound molecule's free gliding are left out, so the spread isn't the whole error. These are single steps on an ideal face, and not rates of growth.", "celsius": [150, 250, 350, 450], "reactions": [{"equation": "CHO₂* → H* + CO₂", "vibrations": "calculated", "over_its_transition_state": {"log10_prefactor_per_second_at_250_C": 13.8, "arrhenius_activation_energy_eV_at_250_C": {"r²SCAN+rVV10": 0.83, "rev-vdW-DF2": 0.73, "optB88-vdW": 0.78}, "log10_rate_constant_per_second": {"r²SCAN+rVV10": [3.9, 5.8, 7.1, 8.0], "rev-vdW-DF2": [5.1, 6.8, 7.9, 8.8], "optB88-vdW": [4.6, 6.3, 7.5, 8.4], "spread": [1.2, 1.0, 0.8, 0.8]}}, "log10_reverse_rate_constant_per_second": {"r²SCAN+rVV10": [3.5, 5.2, 6.4, 7.2], "rev-vdW-DF2": [2.8, 4.6, 5.9, 6.8], "optB88-vdW": [2.5, 4.4, 5.6, 6.6], "spread": [1.0, 0.8, 0.8, 0.6]}, "desorption_of_its_by_product": {"log10_prefactor_per_second_at_250_C": 14.9, "arrhenius_activation_energy_eV_at_250_C": {"r²SCAN+rVV10": 0.4, "rev-vdW-DF2": 0.27, "optB88-vdW": 0.37}, "log10_rate_constant_per_second": {"r²SCAN+rVV10": [10.1, 11.0, 11.6, 12.0], "rev-vdW-DF2": [11.7, 12.3, 12.7, 13.0], "optB88-vdW": [10.4, 11.3, 11.9, 12.2], "spread": [1.6, 1.3, 1.1, 1.0]}}, "log10_rate_per_site_per_second": {"r²SCAN+rVV10": [3.9, 5.8, 7.1, 8.0], "rev-vdW-DF2": [5.1, 6.8, 7.9, 8.8], "optB88-vdW": [4.6, 6.3, 7.5, 8.4], "spread": [1.2, 1.0, 0.8, 0.8]}}]}, "run_times": ["r²SCAN+rVV10 relaxation, with the learned potential PET-MAD choosing the steps, 2 runs (145 to 148 atoms): 172 to 375 s each on 16 vCPUs (AMD EPYC, Intel Xeon).", "r²SCAN+rVV10 single point, with a search for lower electronic states, 5 runs (145 to 148 atoms): 943 to 2,482 s each on 16 vCPUs (AMD EPYC, Intel Xeon).", "search for the step's paths with the learned potential PET-MAD and D3(BJ), 2 runs (148 atoms): 3,596 to 4,094 s each on 32 vCPUs (AMD EPYC, Intel Xeon).", "r²SCAN+rVV10 search for saddles and their ends in the DFT code, with the learned potential PET-MAD choosing the steps (148 atoms): 9,100 s on 16 vCPUs (Intel Xeon).", "r²SCAN+rVV10 relaxation of a molecule in the DFT code, with the learned potential PET-MAD choosing the steps (3 atoms): 46 s on 8 vCPUs (Intel Xeon).", "r²SCAN+rVV10 single point of a molecule in the DFT code, with a search for lower electronic states (3 atoms): 31 s on 8 vCPUs (Intel Xeon).", "rev-vdW-DF2 single point of a molecule in the DFT code, with a search for lower electronic states (3 atoms): 12 s on 8 vCPUs (Intel Xeon).", "optB88-vdW single point of a molecule in the DFT code, with a search for lower electronic states (3 atoms): 13 s on 8 vCPUs (Intel Xeon).", "RPBE single point of a molecule in the DFT code, with a search for lower electronic states (3 atoms): 7 s on 8 vCPUs (Intel Xeon).", "rev-vdW-DF2 single point, with a search for lower electronic states (148 atoms): 1,001 s on 16 vCPUs (AMD EPYC).", "optB88-vdW single point, with a search for lower electronic states (148 atoms): 567 s on 16 vCPUs (AMD EPYC).", "RPBE single point, with a search for lower electronic states (148 atoms): 483 s on 16 vCPUs (AMD EPYC).", "rev-vdW-DF2 single points on 3 structures in the DFT code, with a search for lower electronic states (148 atoms): 1,691 s on 16 vCPUs (AMD EPYC).", "optB88-vdW single points on 3 structures in the DFT code, with a search for lower electronic states (148 atoms): 1,371 s on 16 vCPUs (AMD EPYC).", "RPBE single points on 3 structures in the DFT code, with a search for lower electronic states (148 atoms): 1,325 s on 16 vCPUs (AMD EPYC).", "r²SCAN+rVV10 force constants by finite differences in the DFT code, 4 runs (145 to 148 atoms): 458 to 1,920 s each on 16 vCPUs (AMD EPYC).", "r²SCAN+rVV10 force constants by finite differences in the DFT code (3 atoms): 91 s on 8 vCPUs (Intel Xeon)."]}